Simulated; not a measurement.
{"formula": "Pa2S3", "space_group": "Pnma", "property": "magnetic ground state among collinear orders", "method": {"name": "r²SCAN", "program": "dft", "known_error": "On compounds of Ce, Yb and the actinides in our tests, it told rightly whether a magnet has a net moment or is an antiferromagnet in 29 of 41, and gave moments to 30 of 43 that have no magnetic order. Its competing phases and elements may have used any of our builds. Put on one zero, their energies agreed within 0.13 meV per atom in nine of ten, but about one magnetic run in fifty ended in another state."}, "notes": ["The moments are spins alone, and a site's is that within a sphere whose radius is about 0.4 of its atom's shortest bond.", "A label such as Pa1 counts that element's sites, in the structure's order.", "The values with spin–orbit coupling rest on a further run, with no atom moved and the spins started along c. All the others leave it out.", "Few compounds of Pa have been made, so a missing competing phase is likelier than usual.", "A partly filled 5f shell has several states in r²SCAN, and a calculation can end in one that is up to 0.1 eV per atom above the lowest, with another gap and another ranking of the magnetic orders.", "The moments on protactinium are the spins alone, without the orbital moment, which opposes the spin and is usually as large or larger. The real moments on protactinium, and their order, may be quite different, or they may vanish.", "r²SCAN puts the filled 5f levels of protactinium too high and the empty ones too low, which can close a gap.", "r²SCAN can give a metal moments that are too large, or that the real one lacks, and can choose the wrong order."], "caution": "Some of these results are doubtful; see the notes after them.", "values": {"magnetic_order": "antiferromagnetic", "kind_of_order_is_decided_in_this_method": true, "net_moment_μB_per_formula_unit": 0.0, "site_moments_μB": {"Pa1": [0.93, -0.93], "Pa2": [0.96, -0.96]}, "with_spin_orbit": {"sizes_of_spin_moments_μB": {"Pa": 0.77}}, "without_it_on_the_same_k_points": {"sizes_of_spin_moments_μB": {"Pa": 0.95}}, "list_of_orders": [{"order": "the ground state's order (spins opposed in all of the Pa1–Pa2 pairs at 4.00 Å, all at 4.04 Å, all at 5.50 Å, all at 5.53 Å and all of the Pa2–Pa2 pairs at 5.83 Å)", "energy_meV_per_magnetic_atom": -2.1}, {"order": "parallel spins", "energy_meV_per_magnetic_atom": 0}, {"order": "spins opposed in 1/4 of the Pa1–Pa2 pairs at 4.00 Å, 1/4 at 4.04 Å, 1/4 at 5.50 Å, 1/4 at 5.53 Å and none of the Pa2–Pa2 pairs at 5.83 Å", "energy_meV_per_magnetic_atom": 4.8}]}, "structure": {"cell": {"a": 10.697, "b": 3.787, "c": 10.656}, "sites": [["Pa", "4c", 0.0159, 0.25, 0.1838], ["Pa", "4c", 0.1966, 0.25, 0.5094], ["S", "4c", 0.1229, 0.25, 0.9453], ["S", "4c", 0.2773, 0.25, 0.2074], ["S", "4c", 0.4493, 0.25, 0.8753]], "relaxed_in": "r²SCAN", "starting_structure": "a guess, made by putting other elements into another crystal's structure, and relaxing or resizing it with learned potentials"}, "ground_state": {"method": "r²SCAN", "program": "dft", "energy_above_hull_meV_per_atom": 0}, "notes_on_the_results": {"notes": ["By their coarse meshes of k-points, the list's energies can be several meV off.", "Spins are parallel out to 3.79 Å, and opposed in all of the Pa1–Pa2 pairs at 3.97 Å and in all at 3.99 Å. The pairs that S bridges at over 140° are Pa–S–Pa at 5.49 Å (153 to 163°), all opposed; and Pa–S–Pa at 5.53 Å (161°), all parallel.", "This is the lowest state found from 53 collinear starts. The list's distances and energies, per Pa, are from rougher runs with fewer k-points, on the structure relaxed from parallel spins. With the two compared states relaxed and with the full k-points, this state lies 11.5 meV per Pa below parallel spins. The list leaves out further states, from +4.9 up.", "Spin–orbit coupling takes the ground state's density of states at the Fermi level from 0.52 to 0.87 per eV per atom. So large a change may come from a sharp peak, and is then unreliable."]}}